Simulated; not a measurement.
{"formula": "Ta2RhAu", "space_group": "Pmmm", "property": "plasma frequency and Fermi velocity", "method": {"name": "r²SCAN", "program": "The DFT code and BoltzTraP2 26.3.1", "known_error": "In our tests on 28 metals, its plasma frequencies missed the measured ones by 13% in the median and were mostly too high, most of all in the magnets Fe and FeSn, at 1.7 and 2.6 times the measured."}, "notes": ["BoltzTraP2 interpolated the bands from 507 irreducible k-points. The sums over the Fermi surface are at 300 K, without spin–orbit coupling. The plasma frequency is Drude's, unscreened. All electrons are taken to have one mean free path λ, which isn't calculated. Correlations that make electrons heavier are left out."], "values": {"plasma_frequency_eV": 5.98, "rms_fermi_velocity_1e5_m_per_s": 5.95, "resistivity_times_mean_free_path_1e-16_ohm_m2": 8.61, "lowest_plasma_frequency_eV": 5.71, "highest_plasma_frequency_eV": 6.12, "resistivity_times_mean_free_path_along_best_axis_1e-16_ohm_m2": 7.72, "resistivity_times_mean_free_path_along_worst_axis_1e-16_ohm_m2": 9.45}, "structure": {"cell": {"a": 2.865, "b": 4.064, "c": 5.614}, "sites": [["Ta", "2q", 0, 0, 0.2406], ["Rh", "1f", 0.5, 0.5, 0], ["Au", "1h", 0.5, 0.5, 0.5]], "relaxed_in": "r²SCAN", "starting_structure": "a calculated one from the Alexandria database"}, "ground_state": {"method": "r²SCAN", "program": "dft", "energy_above_hull_meV_per_atom": 60, "magnetic_order": "none"}, "notes_on_the_results": {"notes": ["The plasma frequency is 6.12 eV along a, 6.11 along b and 5.71 along c, with a root mean square of 5.98. On their own k-mesh, these sums have 0.63 states per eV and atom at the Fermi level.", "The resistivity times λ is 7.72 × 10⁻¹⁶ Ω m² along a, 8.84 along b and 9.45 along c, with a harmonic mean of 8.61."]}, "run_times": {"this_property": ["r²SCAN single point with band energies, 3 runs (4 atoms, 630 k-points): from 12 s (bands at 192 k-points) to 23 s (bands at 320 k-points) on 4 vCPUs (Intel Xeon), summing to 49 s.", "BoltzTraP2, band interpolation and Boltzmann transport, 2 runs (4 atoms, 5 bands): 10 s (192 irreducible k-points) and 12 s (507 irreducible k-points) on 4 vCPUs (Intel Xeon).", "Together these used 4.7 vCPU-minutes."]}}